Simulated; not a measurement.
{"formula": "Ni4Ga3Al", "space_group": "P4/mmm", "property": "orbital make-up of the electronic states", "method": {"name": "r²SCAN, with Löwdin's projections of the states", "program": "our DFT code", "known_error": "In our tests on 61 crystals, our DFT code and VASP agreed within 0.05 eV on a centre and 1 point on a share nine times in ten, but another choice of orbitals often changes a share by 10 to 60% of itself, and typically moves a centre by 0.1 eV, or by 0.3 for an early metal's d and 0.7 for a metal's p."}, "notes": ["Our DFT code projects the states on free atoms' orbitals, made orthogonal by Löwdin's method, and our own script averages over energy, so counts and shares are approximate.", "A shell's centre is the mean energy of the middle 80% of its filled states, over all its element's atoms, and its marks are the means around their 10% and 90% points. Its count includes its share of the bonds, so a formally empty shell has one too.", "Energies are from the Fermi level, and states are counted down to −12 eV, or −17 for Ga 4s, Ga 4p and Al 3p. A shell may have gaps between its marks, so its centre is a mean and needn't be a level. Weight in a distant band can pull a mark far out, and the centre too.", "Densities of states are of both spins, and are converged to about 5%, except beside narrow peaks and in dips. Those at the Fermi level are averaged over about 0.1 eV, so beside a steep edge they take in its tail.", "The rest of the states lies in shells that aren't named, such as most elements' outer s, or in no orbital, as between the atoms. Most metals' empty p shells aren't projected on, so their neighbours' counts and shares take in part of that weight."], "values": {"filled_shells": {"Ni 3d": {"electrons_per_atom": 8.9, "centre_eV": -2.25, "lower_mark_eV": -4.0, "upper_mark_eV": -1.0}, "Ga 4s": {"electrons_per_atom": 1.1, "centre_eV": -7.9, "lower_mark_eV": -11.0, "upper_mark_eV": -4.3}, "Ga 4p": {"electrons_per_atom": 2.4, "centre_eV": -4.79, "lower_mark_eV": -9.3, "upper_mark_eV": -1.4}, "Al 3p": {"electrons_per_atom": 2.4, "centre_eV": -4.67, "lower_mark_eV": -8.8, "upper_mark_eV": -1.3}}, "states_at_the_fermi_level_per_eV_per_atom": 0.4, "mean_states_per_eV_per_atom_in_ranges_from_the_fermi_level": {"−1.5 to 0 eV": 0.57, "−0.3 to 0 eV": 0.48, "0 to 0.3 eV": 0.36, "0 to 1.5 eV": 0.25}, "shares_at_the_fermi_level_percent": {"Ni 3d": 59, "Ga 4p": 21, "Al 3p": 7, "Ga 4s": 4, "the rest": 8}, "states_at_the_fermi_level_per_eV_per_atom_of_its_element": {"Ni 3d": 0.48, "Ga 4s": 0.047, "Ga 4p": 0.23, "Al 3p": 0.22}}, "structure": {"cell": {"a": 2.878, "c": 11.462}, "sites": [["Ni", "2g", 0, 0, 0.1254], ["Ni", "2g", 0, 0, 0.3759], ["Ga", "1c", 0.5, 0.5, 0], ["Ga", "2h", 0.5, 0.5, 0.2513], ["Al", "1d", 0.5, 0.5, 0.5]], "relaxed_in": "r²SCAN", "starting_structure": "a calculated one from the Alexandria database"}, "ground_state": {"method": "r²SCAN", "program": "our DFT code", "energy_above_hull_meV_per_atom": 28, "magnetic_order": "none"}, "notes_on_the_results": {"notes": ["Within 1.5 eV of the Fermi level the density of states, per eV and atom and averaged over about 0.1 eV, is highest (1.50) at the lower end of that range. Within 1.5 eV of the Fermi level it is lowest (0.15) at the upper end of that range.", "The remaining notes are on the crystal's structure and ground state.", "Another structure of this formula, one from OQMD in space group R3, lies 15 meV per atom below the crystal."]}, "run_times": {"this_property": ["Our DFT code, r²SCAN single point with density of states (8 atoms, 432 k-points, 3,174-point k-mesh for the density of states): 38 s on 4 vCPUs (AMD EPYC)."]}}